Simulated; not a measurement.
{"formula": "Y2NiAlSi", "space_group": "Imm2", "property": "relaxed structure and formation energy", "method": {"name": "r²SCAN", "program": "dft", "known_error": "On magnetic metals in our tests, it missed measured formation enthalpies by 0.08 eV per atom and volumes by 2% on average. Its competing phases and elements may have used any of our builds. Put on one zero, their energies agreed within 0.13 meV per atom in nine of ten, but about one magnetic run in fifty ended in another state."}, "notes": ["A learned potential took the relaxation's first steps, and DFT finished it. No distortion of lower symmetry was looked for, except any that an order of spins or orbitals brings, so the crystal may be unstable against one.", "The hull is built from a list of measured and predicted phases of these elements, in the same method. Most of those were relaxed by a learned potential and then loosely by DFT, which in a few left the potential's cell as it was.", "In our tests the cohesive energies of 22 transition metals missed by 0.4 eV per atom on average, and a compound carries its elements' errors in proportion.", "The states at the Fermi level are averaged over about 0.1 eV.", "The formation energy is relative to hcp Y (ferromagnetic in r²SCAN, unlike the real metal; the moments lower that metal by about 40 meV per Y atom), ferromagnetic fcc Ni, fcc Al and diamond Si.", "Our list of phases has no other structure of this formula, so none was compared."], "caution": "Some of these results are doubtful; see the notes after them.", "structure": {"cell": {"a": 4.026, "b": 8.747, "c": 5.599}, "sites": [["Y", "4d", 0, 0.2938, 0], ["Ni", "2a", 0, 0, 0.2923], ["Al", "2b", 0, 0.5, 0.5126], ["Si", "2a", 0, 0, 0.7177]], "relaxed_in": "r²SCAN", "before_relaxation": {"source": "a calculated one from the Open Quantum Materials Database", "space_group": "Imm2", "cell": {"a": 4.065, "b": 8.667, "c": 5.621}, "sites": [["Y", "4d", 0, 0.2931, 0], ["Ni", "2a", 0, 0, 0.282], ["Al", "2b", 0, 0.5, 0.5073], ["Si", "2a", 0, 0, 0.714]]}}, "values": {"formation_energy_eV_per_atom": -0.647, "energy_above_hull_meV_per_atom": 110, "cohesive_energy_eV_per_atom": 4.88, "band_gap_eV": 0.0, "states_at_fermi_level_per_eV_per_atom": 0.57, "unenhanced_sommerfeld_coefficient_mJ_per_K2_per_mol_of_atoms": 1.35, "density_g_per_cm3": 4.91, "volume_Å3_per_atom": 19.72, "magnetic_order": "ferromagnetic", "kind_of_order_is_decided_in_this_method": false, "net_moment_μB_per_formula_unit": 0.41, "dimensions_of_bonding": 3, "is_polar": true, "nearest_neighbours_Å": {"Ni–Si": 2.38, "Ni–Al": 2.55, "Y–Ni": 2.94}, "neighbours": {"Y": "3 Ni (2 at 2.94 and 1 at 3.05 Å), 3 Si (2 at 2.97 and 1 at 3.02 Å), 4 Al (2 at 3.26, 1 at 3.27 and 1 at 3.39 Å) and 5 Y (4 at 3.53 and 1 at 3.61 Å)", "Ni": "1 Si at 2.38 Å, 2 Al at 2.55 Å and 6 Y (4 at 2.94 and 2 at 3.05 Å)", "Al": "2 Ni at 2.55 Å, 2 Si at 2.60 Å and 8 Y (4 at 3.26, 2 at 3.27 and 2 at 3.39 Å) [icosahedron]", "Si": "1 Ni at 2.38 Å, 2 Al at 2.60 Å and 6 Y (4 at 2.97 and 2 at 3.02 Å)"}, "lowest_mixture_of_other_formulas": [{"formula": "Y3NiSi2", "space_group": "Pnma", "share_of_atoms": 0.6, "formation_energy_eV_per_atom": -0.809, "structure_is_by_analogy": true}, {"formula": "YNiAl2", "space_group": "Cmcm", "share_of_atoms": 0.4, "formation_energy_eV_per_atom": -0.681, "structure_is_from": "the Materials Project"}], "energy_above_that_mixture_meV_per_atom": 110}, "notes_on_the_results": {"notes": ["The magnetic order is undecided, since a rougher run with opposed spins, which are slight within the atomic spheres, ended near or below parallel spins and wasn't followed up. DFT often gives a metal weak moments that the real one lacks, so this one's may not be real."]}, "run_times": {"relaxation_and_ground_state": ["The learned potential PET-OMat, first guess at the structure, which DFT may not use (5 atoms): 10 s on 4 vCPUs (AMD EPYC).", "r²SCAN single point, 10 runs: from 8 s (5 atoms, 320 k-points, light settings) to 48 s (10 atoms, 160 k-points, spin-polarised, light settings) on 4 vCPUs, summing to 3.9 min.", "r²SCAN single point, 2 runs (10 atoms, 216 k-points, spin-polarised, light settings): 15 s each on 16 vCPUs.", "r²SCAN relaxation, 2 runs (5 atoms): 11 s (864 k-points, 5 steps) and 20 s (576 k-points, spin-polarised, 6 steps) on 16 vCPUs.", "r²SCAN single point with band energies (5 atoms, 864 k-points, bands at 331 k-points, spin-polarised): 19 s on 16 vCPUs (AMD EPYC).", "Together these used 38 vCPU-minutes."]}}